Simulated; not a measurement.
{"formula": "CaMg3Pd", "space_group": "Pnma", "property": "Bader charges", "method": {"name": "r²SCAN, with Bader's analysis of the density", "program": "our DFT code", "known_error": "In our tests on over 100 crystals, our DFT code's and VASP's mean charges of an element differed by 0.01 e in the median, and by about 0.3 e at most, in perchlorates, where our DFT code's match a calculation with all the electrons."}, "notes": ["Sites are numbered by element in the order of the structure's list, and are given only where an element's atoms differ by 0.05 e or more.", "A Bader charge is not an oxidation state: in a salt it's usually smaller, and in an alloy it also counts how the atoms share the space.", "Our own script averages the atoms' charges, and gives any maximum of the density on a bond between two like atoms of a non-metal or metalloid to those atoms.", "Electrons between the atoms, as in an electride, count as an atom's unless the density has a maximum there."], "structure": {"cell": {"a": 9.211, "b": 4.238, "c": 12.117}, "sites": [["Ca", "4c", 0.1841, 0.25, 0.0112], ["Mg", "4c", 0.0461, 0.25, 0.4194], ["Mg", "4c", 0.3442, 0.25, 0.278], ["Mg", "4c", 0.4018, 0.25, 0.7306], ["Pd", "4c", 0.1348, 0.25, 0.6355]], "relaxed_in": "r²SCAN", "starting_structure": "a calculated one from the Alexandria database"}, "values": {"mean_charges_e": {"Ca": 1.3, "Mg": 0.86, "Pd": -3.89}, "charges_of_unlike_sites_e": {"Mg1": 1.15, "Mg2": 0.49, "Mg3": 0.95}, "mean_basin_volumes_Å3": {"Ca": 17.5, "Mg": 15.9, "Pd": 53.2}}, "ground_state": {"method": "r²SCAN", "program": "our DFT code", "energy_above_hull_meV_per_atom": 14, "magnetic_order": "none"}, "run_times": {"this_property": ["Our DFT code, r²SCAN single point with Bader charges (20 atoms, 192 k-points): 24 s on 16 vCPUs (AMD EPYC)."]}}